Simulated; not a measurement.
{"formula": "Ba4Ir3O10", "space_group": "Cmce", "property": "magnetic ordering temperature, exchange couplings and magnons", "method": {"name": "r²SCAN linear response, with a classical Monte Carlo", "program": "The DFT code and UppASD 6.0.2", "known_error": "Our tests had too few crystals with such spins to give its error, but a weak ferromagnet's temperature can be over ten times too high."}, "notes": ["These values belong to the calculated collinear order, which may well not be the real one, and another order would have others.", "The spins are turned slightly, with all the electrons free to relax, and the energy is mapped on E = −Σ J e·e over pairs of unit vectors, so a positive J favours parallel spins.", "The response is on a k-mesh of 81 points, with 352 empty bands and a smearing of 0.05 eV.", "The Curie–Weiss temperature is much rougher than an ordering temperature, and can have the wrong sign where couplings compete.", "An element's sites are numbered as they come in the structure.", "The values leave out spin–orbit coupling.", "The remaining notes are on the crystal's structure and ground state.", "Without a U, r²SCAN can turn an insulating oxide or halide with moments into a metal.", "r²SCAN can give a metal moments that are too large, or that the real one lacks, and can choose the wrong order."], "caution": "Some of these results are doubtful; see the notes after them.", "structure": {"cell": {"a": 5.775, "b": 13.263, "c": 13.262}, "sites": [["Ba", "8f", 0, 0.0393, 0.3606], ["Ba", "8f", 0, 0.2425, 0.1196], ["Ir", "4a", 0, 0, 0], ["Ir", "8f", 0, 0.121, 0.8514], ["O", "8e", 0.25, 0.3925, 0.25], ["O", "8f", 0, 0.0392, 0.1484], ["O", "8f", 0, 0.2309, 0.3391], ["O", "16g", 0.2292, 0.1125, 0.9671]], "relaxed_in": "r²SCAN", "starting_structure": "a measured one from the Crystallography Open Database"}, "values": {"curie_temperature_K": null}, "ground_state": {"method": "r²SCAN", "program": "dft", "energy_above_hull_meV_per_atom": 0, "magnetic_order": "ferromagnetic", "kind_of_order_is_decided_in_this_method": false}, "notes_on_the_results": {"notes": ["None of the figures below is given as a value, since its spins lie on molecules or small clusters, whose atoms turn together, and the model takes each atom for a spin of its own.", "An oxide or a halide without a gap is often a false metal, whose couplings can be far from the real crystal's.", "In this calculation it is a metal. Its spins are Ir2 0.36 and O1 0.13 μB, with what they induce around them.", "The chief couplings in meV, each with the first atom's number of such neighbours: Ir2–O1 +14.8 (2 at 1.98 Å), +2.8 (2 at 6.26 Å); O1–O1 +2.4 (2 at 2.89 Å), −0.32 (2 at 7.23 Å), 0.00 (4 at 7.23 Å); Ir2–Ir2 +6.4 (2 at 3.95 Å), −12.8 (1 at 5.08 Å), +2.3 (4 at 7.91 Å). They are chosen by strength, number and nearness, and the strongest left out is Ir2–Ir2 +0.8 (2 at 10.96 Å).", "All of one atom's couplings add up to: Ir2 +43.8, O1 +38.2 meV. The model fades them out between 7 and 14 Å, and each sum is of the faded ones, though the chief couplings are given whole.", "In the model this order is stable against every small turn, so no spiral, canting or other order lies lower.", "In a classical Monte Carlo (UppASD) it orders at 55 K, against 159 K in mean field. Its layers or chains are hardly coupled, or their couplings cancel, and a lone layer or chain of such spins never quite orders. So the Monte Carlo's figure is only an estimate: the temperature at which the order spreads across the finite sample that was simulated, or across one of its layers. Whether and where the real crystal orders would depend on its anisotropy and on quantum fluctuations, which are left out. The Curie–Weiss temperature is +119 K.", "Magnons, by UppASD's linear spin-wave theory without anisotropy: their band is 719 meV wide, and the stiffness D of ħω = Dq² is 233 meV Å², the geometric mean of three principal values that run from 38 to 700. That is an exchange stiffness A of 0.37 pJ/m. The higher magnons would be broadened by the electrons' spin flips.", "The remaining notes are on the crystal's structure and ground state.", "The magnetic order is undecided, since the lowest states are too close to rank with confidence.", "Spin–orbit coupling takes the ground state's density of states at the Fermi level from 0.07 to 0.32 per eV per atom.", "Spin–orbit coupling takes the ground state's largest spin moment from 0.21 to 0.11 μB."]}, "run_times": {"this_property": ["r²SCAN single point (34 atoms, 30 k-points, spin-polarised, light settings): 21 s on 16 vCPUs (AMD EPYC).", "r²SCAN single point with exchange couplings (34 atoms, 81 k-points, spin-polarised): 44 min on 16 vCPUs (AMD EPYC).", "UppASD, classical Heisenberg Monte Carlo temperature scan with the model's ground state and spin waves (8 spins and 760 couplings per cell, supercells of some thousands of spins): 21 s on 16 vCPUs (Intel Xeon).", "Together these used 12 vCPU-hours."]}}